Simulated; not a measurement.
{"formula": "ScW4O12", "space_group": "C2/m", "property": "relaxed structure and formation energy", "method": {"name": "r²SCAN+U (U = 3 eV on W)", "program": "dft", "known_error": "On oxides and halides with a U in our tests, it missed measured formation enthalpies by 0.03 eV per atom and volumes by 1% on average. Its competing phases and elements may have used any of our builds. Put on one zero, their energies agreed within 0.13 meV per atom in nine of ten, but about one magnetic run in fifty ended in another state."}, "notes": ["The values with spin–orbit coupling rest on a further run, with no atom moved and the spins started along c. All the others leave it out.", "The hull is built from a list of measured and predicted phases of these elements, in the same method. Most of those were relaxed by a learned potential and then loosely by DFT, which in a few left the potential's cell as it was.", "The energies of the metals with a U, and of O₂, F₂ and Cl₂, each have a shift that is fitted to measured formation enthalpies.", "The states at the Fermi level are averaged over about 0.1 eV.", "A label such as W1 counts that element's sites, in the structure's order.", "The formation energy is relative to hcp Sc (ferromagnetic in r²SCAN, unlike the real metal; the moments lower that metal by about 40 meV per Sc atom), W's fitted energy and O₂'s fitted energy.", "Our list of phases has no other structure of this formula, so none was compared.", "The formation energy isn't corrected for spin–orbit coupling.", "The magnetic orders were compared without spin–orbit coupling, which is strong on W, and can change which is lowest.", "r²SCAN+U can choose the wrong magnetic order, or give one to a crystal that really has none.", "A U can give moments to a compound with one d electron that really has none, as it does the metal SrVO₃, and VO₂, whose ions really pair."], "caution": "Some of these results are doubtful; see the notes after them.", "structure": {"cell": {"a": 10.515, "b": 7.628, "c": 7.315, "beta": 133.89}, "sites": [["Sc", "2a", 0, 0, 0], ["W", "4e", 0.25, 0.25, 0], ["W", "4f", 0.25, 0.25, 0.5], ["O", "4i", 0.2211, 0, 0.4046], ["O", "4i", 0.2367, 0, 0.045], ["O", "8j", 0.0059, 0.2532, 0.8188], ["O", "8j", 0.1985, 0.2057, 0.6981]], "relaxed_in": "r²SCAN+U (U = 3 eV on W)", "before_relaxation": {"source": "a calculated one from the Alexandria database", "space_group": "C2/m", "cell": {"a": 10.686, "b": 7.785, "c": 7.477, "beta": 133.77}, "sites": [["Sc", "2a", 0, 0, 0], ["W", "4e", 0.25, 0.25, 0], ["W", "4f", 0.25, 0.25, 0.5], ["O", "4i", 0.2075, 0, 0.3909], ["O", "4i", 0.2302, 0, 0.0378], ["O", "8j", 0.0076, 0.2569, 0.8228], ["O", "8j", 0.1963, 0.2088, 0.6936]]}}, "values": {"formation_energy_eV_per_atom": -2.347, "energy_above_hull_meV_per_atom": 81, "band_gap_eV": 0.0, "states_at_fermi_level_per_eV_per_atom": 0.1, "unenhanced_sommerfeld_coefficient_mJ_per_K2_per_mol_of_atoms": 0.23, "density_g_per_cm3": 7.64, "volume_Å3_per_atom": 12.44, "magnetic_order": "antiferromagnetic", "kind_of_order_is_decided_in_this_method": true, "net_moment_μB_per_formula_unit": 0.0, "band_gap_with_spin_orbit_eV": 0.0, "states_at_fermi_level_with_spin_orbit_per_eV_per_atom": 0.11, "dimensions_of_bonding": 3, "is_polar": false, "nearest_neighbours_Å": {"W–O": 1.9, "Sc–O": 2.15}, "neighbours": {"Sc": "8 O (2 at 2.15, 2 at 2.27 and 4 at 2.37 Å) [ScO₈ cube]", "W1": "6 O (4 at 1.90 and 2 at 1.96 Å) [WO₆ octahedron, angles 85 to 95°]", "W2": "6 O (2 at 1.90, 2 at 1.98 and 2 at 1.99 Å) [WO₆ octahedron, angles 81 to 99°]", "O1, O2 and O3": "2 W at 1.90 to 1.99 Å and 1 Sc at 2.15 to 2.37 Å", "O4": "2 W at 1.90 Å (148° apart)"}, "shortest_distances_of_other_pairs_Å": {"Sc–W": 3.25, "W–W": 3.66}, "lowest_mixture_of_other_formulas": [{"formula": "W17O47", "space_group": "P2/m", "share_of_atoms": 0.579, "formation_energy_eV_per_atom": -2.182, "structure_is_from": "the Materials Project"}, {"formula": "ScWO4", "space_group": "Cmmm", "share_of_atoms": 0.353, "formation_energy_eV_per_atom": -2.917, "structure_is_from": "Alexandria"}, {"formula": "WO2", "space_group": "P4_2/mnm", "share_of_atoms": 0.068, "formation_energy_eV_per_atom": -1.988, "structure_is_from": "the Materials Project"}], "energy_above_that_mixture_meV_per_atom": 81}, "notes_on_the_results": {"notes": ["DFT reaches this structure both by itself and after a learned potential has taken the relaxation's first steps. No distortion of lower symmetry was looked for, except any that an order of spins or orbitals brings, so the crystal may be unstable against one.", "Through its 8 O, Sc shares edges with 8 W. Through its 6 O, each W shares edges with 2 Sc, and corners with 6 W (W–O–W 148 to 154°).", "Against the structure on which the magnetic orders were first compared, the lowest one's relaxation shifts atoms by up to 0.09 Å.", "Occupations of the d shells' natural orbitals, out of 1 for each spin, with U = 3 eV on W: W1, majority 0.45, 0.41, 0.40, 0.37, 0.36 and minority 0.38, 0.37, 0.34, 0.29, 0.28; W2, majority 0.88, 0.41, 0.38, 0.34, 0.33 and minority 0.36, 0.33, 0.29, 0.24, 0.20.", "The electrons with a U may settle in several states, and this is the lowest that a search found in this cell.", "The crystal comes out as a metal with its U, which suits insulators: a U favours moments, and an order of charges or orbitals that would open a gap can be missed."]}, "run_times": {"relaxation_and_ground_state": ["The learned potential PET-MAD, first guess at the structure, which DFT may not use (17 atoms): 10 s on 4 vCPUs (Intel Xeon).", "r²SCAN+U single point, 6 runs: from 13 s (17 atoms, 100 k-points, light settings) to 80 s (17 atoms, 45 k-points, spin-polarised) on 4 vCPUs (Intel Xeon), summing to 3.6 min.", "r²SCAN+U single point, 21 runs (spin-polarised): from 8 s (17 atoms, 100 k-points, light settings) to 2.3 min (34 atoms, 224 k-points) on 16 vCPUs (Intel Xeon), summing to 15 min.", "r²SCAN+U search for the lowest filling of the orbitals, 3 runs (spin-polarised, light settings): from 43 s (34 atoms, 8 k-points) to 4.8 min (17 atoms, 16 k-points) on 4 vCPUs (Intel Xeon), summing to 9.9 min.", "r²SCAN+U relaxation, 7 runs: from 31 s (17 atoms, 192 k-points, 8 steps) to 3.9 min (17 atoms, 448 k-points, spin-polarised, 7 steps) on 16 vCPUs (Intel Xeon), summing to 12 min.", "r²SCAN+U single point, 4 runs (34 atoms, 48 k-points, spin-polarised, light settings): 23 s to 2.1 min each on 16 vCPUs (Intel Xeon), summing to 4.6 min.", "r²SCAN+U single point (34 atoms, 16 k-points, spin-polarised, light settings): 56 s on 4 vCPUs (Intel Xeon).", "r²SCAN+U single point with band energies (34 atoms, 224 k-points, bands at 180 k-points, spin-polarised): 4.2 min on 16 vCPUs (Intel Xeon).", "r²SCAN+U single point with density of states (34 atoms, 54 k-points, 432-point k-mesh for the density of states, spin-polarised): 95 s on 16 vCPUs (Intel Xeon).", "r²SCAN+U+SOC single point with density of states (34 atoms, 54 k-points, 432-point k-mesh for the density of states): 4.2 min on 16 vCPUs (Intel Xeon).", "Together these used 12 vCPU-hours."]}}